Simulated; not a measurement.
{"formula": "AgGa3As2Se2", "space_group": "P-4m2", "property": "point defect", "of": {"defect": "Si on Ga's site", "site": ["Ga", "1d", 0, 0, 0.5]}, "method": {"name": "r²SCAN supercell at one k-point, searched from several starting structures in PBEsol, corrected for its size, and set against HSE06's band edges", "program": "VASP 6.6.1, with our DFT code for the band edges and the permittivity, and pydefect 0.10.1 for the correction", "known_error": "Twenty donors' levels were 0.15 eV from measured ones on average, but the seven deeper than 0.1 eV were 0.4 off and the worst 1.4; formation energies were 0.5 eV off for Schottky and Frenkel pairs, nearly all in halides, and a like calculation of neutral oxygen vacancies was 0.8 eV off."}, "notes": ["Only the nearest neighbours are listed, so longer bonds may be left out.", "The remaining notes are on the crystal's structure and ground state.", "r²SCAN puts Cu's and Ag's filled d levels too high, so such a compound's gap is typically 0.6 to 1.1 eV too narrow, and can close."], "caution": "Some of these results are doubtful; see the notes after them.", "values": {"host_band_gap_eV": 0.94, "stable_charges": [1, 0], "transition_levels": [{"charges": "+1/0", "above_valence_band_eV": 0.93, "below_conduction_band_eV": 0.01, "kind": "shallow donor"}], "formation_energy_with_fermi_level_at_valence_band_top_eV": {"+1": -0.14, "0": 0.79}, "formation_energy_with_fermi_level_in_mid_gap_eV": 0.33, "growth_for_these_energies": {"favours_the_defect": "most", "chemical_potentials_from_elements_at_0_K_eV": {"Si": 0.0, "Ga": -0.6}, "in_equilibrium_with": ["the phases into which the crystal would decompose, in its place", "elemental Ag", "solid GaAs from the Materials Project", "solid AgGaSiSe₄ from Alexandria"]}}, "structure": {"cell": {"a": 3.992, "c": 11.979}, "sites": [["Ag", "1a", 0, 0, 0], ["Ga", "1d", 0, 0, 0.5], ["Ga", "2f", 0.5, 0.5, 0.2637], ["As", "2g", 0, 0.5, 0.3815], ["Se", "2g", 0, 0.5, 0.855]], "relaxed_in": "r²SCAN", "starting_structure": "a calculated one, made by putting other elements into a structure from the Materials Project or the Crystallography Open Database and relaxing it with the learned potential PET-OMat"}, "ground_state": {"method": "r²SCAN", "program": "our DFT code", "energy_above_hull_meV_per_atom": 16, "magnetic_order": "none"}, "notes_on_the_results": {"notes": ["Charges from +1 to −1 were calculated, in a supercell of 64 atoms whose images lie 11.3 Å apart. There, at one mean-value k-point, away from Γ, VASP relaxed nine defect structures with PBEsol, and then, with r²SCAN, the best at each charge that the defect held. A relaxation stops, often at its first step in the second functional, once it is predicted to gain under 4 meV more in the first or 8 meV in the second, and that gain is counted. One that runs out of steps may have up to 50 meV left. The size correction (after Kumagai and Oba) uses a static permittivity of 10.4 to 11.9 by axis, from our DFT code's perturbation theory with r²SCAN. That functional gives this crystal a direct gap of only 0.45 eV, so the permittivity is a rough one, from a coarse k-mesh that avoids the points of high symmetry. Of two sites it is on the one that is lowest at a charge of +1, by 0.11 eV in PBEsol. Its other charges were started only there, and on another site its levels may differ.", "Aligned by the mean electrostatic potential, HSE06's valence-band top lies 0.28 eV below r²SCAN's, and its conduction-band bottom 0.24 eV above r²SCAN's, whose gap is 0.42 eV with the supercell's settings. Unless it is said below, a deep level stays put while those edges move, so its depth changes by that edge's shift.", "The level (+1/0) is shallow: no deeper state of its electron was found by a search that began in PBEsol, and a hydrogen-like model with a calculated band mass of 0.088 free-electron masses binds it by under 0.01 eV.", "At a charge of +1, it has 4 As at 2.39 Å, where Ga had 4 As at 2.45 Å.", "These energies put the crystal 16 meV per atom above its competing phases of other formulas, which is within the functional's error, so it is taken as level with them, which narrows the chemical potentials' range or fixes them.", "At a charge of −1 the extra electrons spread widely from each of the search's usual starting structures that settled in PBEsol, whose conduction band lies too low. So three distorted starting structures were relaxed again at a k-point where that band lies 0.75 eV higher. The lowest structure that kept those electrons localised was relaxed in r²SCAN at the usual k-point, and kept them there too.", "With the Fermi level at the valence-band top, the formation energy is 3.17 eV at a charge of −1. By these runs that charge is never stable, and in a larger cell the defect may not keep it.", "With the Fermi level less than 0.14 eV above the valence-band top its energy is below zero, so it would form until it had pushed the Fermi level back."]}, "run_times": {"this_property": ["Our DFT code, r²SCAN single point (8 atoms, 50 k-points): 8 s on 4 vCPUs (AMD EPYC).", "Our DFT code, HSE06 single point with band energies (8 atoms, 147 k-points, bands at 1 k-point): 65 s on 16 vCPUs (AMD EPYC).", "Our DFT code, HSE06 single point (8 atoms, 147 k-points): 44 s on 16 vCPUs (AMD EPYC).", "Our DFT code, r²SCAN single point with band energies (8 atoms, 150 k-points, bands at 4 k-points): 10 s on 4 vCPUs (AMD EPYC).", "Our DFT code, r²SCAN DFPT permittivity and Born charges with their ground state (8 atoms, 50 k-points): 4.7 min on 4 vCPUs (AMD EPYC).", "Our DFT code, r²SCAN DFPT Γ-point phonons with their ground state (8 atoms, 50 k-points): 18 min on 4 vCPUs (AMD EPYC).", "pydefect, finite-size charge corrections, 9 runs: 2 to 4 s each on 4 vCPUs, summing to 22 s.", "Its runs, timed or not, include those on the perfect crystal, and any on an element, but not those behind its hull of competing phases."]}}